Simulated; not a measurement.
{"material": "β-In₀.₅Ga₁.₅O₃/β-Al₀.₅In₀.₅GaO₃ on β-Al₀.₅In₀.₅GaO₃(010)", "family": "junctions of β-Ga₂O₃'s alloys", "design": {"substrate": "beta-Al0.5In0.5GaO3", "face": "010", "first": "beta-In0.5Ga1.5O3", "second": "beta-Al0.5In0.5GaO3"}, "junction": "β-In₀.₅Ga₁.₅O₃/β-Al₀.₅In₀.₅GaO₃ on β-Al₀.₅In₀.₅GaO₃(010)", "structure": "β-gallia", "substrate": "β-Al₀.₅In₀.₅GaO₃", "face": "(010)", "method": {"program": "dft", "version": "0.2.0 for most permittivities and relaxations of superlattices", "settings": "PAW at 520 eV. Each layer is relaxed in r²SCAN as a strained bulk crystal. Its band edges are those of a dielectric-dependent hybrid, which is PBE0 with its share of exact exchange set once to the inverse of the layer's electronic permittivity in r²SCAN. r²SCAN adds the shifts from a finer k-mesh and from spin–orbit coupling. The potentials at the atoms of an r²SCAN superlattice line up the two layers, whose middles are held while the interfaces relax, and the barriers are the mean of its two interfaces'."}, "check_against_measurements": {"summary": "The barrier for electrons was compared with 10 measured junctions of β-(Al,Ga)₂O₃ on β-Ga₂O₃ (Bhuiyan et al., 2020, 2021 and 2023; Wakabayashi et al., 2018), each a valence offset from photoemission plus measured gaps, with up to 52% Al, which was rounded to eighths. Its mean error was 0.07 eV in a value and 0.12 eV in a change between two junctions, but nine of the ten come from one laboratory and are uncertain by 0.15 to 0.2 eV, and four are on (100), which isn't offered here since its calculated value depends by up to 0.2 eV on where the alloy's cell is cut. The barrier for holes, on which the type of alignment rests, failed its check, and the face's effect, alloys with In or more Al, other substrates and the gaps are unchecked.", "properties": {"barrier for electrons": {"bar": "met", "least_change_taken_as_resolved": "0.2 eV"}}, "failed": {"barrier for holes": "an error in a change of 0.133 eV, against a bar of 0.06 and 0.125 for predicting no change"}}, "warnings": "An alloy is one small ordered cell, the interfaces are undoped, and the atoms don't vibrate. Whether a layer could be grown, or would relax its strain, separate or take another structure, is untested.", "definitions": "The barrier for electrons is the second layer's conduction edge less the first's, and that for holes is the first's valence edge less the second's. Of the four methods, the last is the result, and the only one that the check against measurements speaks of. The substrate only sets the lattice in the plane. Strain is positive under tension, against a lattice that in an alloy is interpolated linearly between calculated ones.", "barriers_from_the_first_layer_into_the_second_eV": {"r²SCAN": {"electrons": 0.357, "holes": -0.227}, "HSE06": {"electrons": 0.321, "holes": -0.229}, "dielectric-dependent hybrid": {"electrons": 0.376, "holes": -0.13}, "that hybrid with spin–orbit coupling": {"electrons": 0.376, "holes": -0.13}}, "calculated_alignment": "staggered (type II)", "layers": [{"material": "β-In₀.₅Ga₁.₅O₃", "is_an_ordered_model_of_an_alloy": true, "strains_along_the_cell_vectors_in_the_plane_percent": [-0.79, -0.89], "principal_strains_in_the_plane_percent": [-0.92, -0.78], "strain_along_the_growth_percent": 0.73, "mean_bonds_A": {"In–O": 2.143, "Ga–O": 2.023, "Ga–O in tetrahedra": 1.846}, "electronic_permittivity_r2scan": 3.84, "share_of_exact_exchange": 0.261, "orbitals_of_the_edges_r2scan": {"valence": {"O 2p": 0.986, "Ga 3d": 0.011}, "conduction": {"O 2s": 0.298, "O 2p": 0.026, "In 5s": 0.19, "Ga 4s": 0.473, "Ga 4p": 0.01}}, "gap_eV": {"r²SCAN": 2.505, "HSE06": 3.616, "dielectric-dependent hybrid": 4.437, "that hybrid with spin–orbit coupling": 4.438}, "structure_before_relaxing_A": {"symbols": ["O", "O", "O", "O", "O", "O", "O", "O", "O", "O", "O", "O", "In", "In", "Ga", "Ga", "Ga", "Ga", "Ga", "Ga"], "cell": [[5.867, 0.0, 0.0], [-2.791328, 12.19051, 0.0], [0.0, 0.0, 3.149142]], "positions": [[0.184801, 2.011434, 0.0], [2.820221, 2.108958, 0.0], [0.12332, 6.046493, 0.0], [2.952352, 6.144017, 0.0], [0.255451, 10.081551, 0.0], [2.890871, 10.179076, 0.0], [4.348016, 0.048762, 1.574571], [1.651115, 3.986297, 1.574571], [4.286535, 4.083821, 1.574571], [-1.210863, 8.106689, 1.574571], [1.424557, 8.204213, 1.574571], [-1.272343, 12.141748, 1.574571], [3.075711, 4.144773, 0.0], [-3.8e-05, 8.045736, 0.0], [1.395626, 1.950482, 1.574571], [1.680047, 10.240028, 1.574571], [4.413046, 1.097146, 0.0], [-1.337373, 11.093364, 0.0], [0.058291, 4.998109, 1.574571], [3.017382, 7.192401, 1.574571]]}, "structure_after_relaxing_A": {"symbols": ["O", "O", "O", "O", "O", "O", "O", "O", "O", "O", "O", "O", "In", "In", "Ga", "Ga", "Ga", "Ga", "Ga", "Ga"], "cell": [[5.867, 0.0, 0.0], [-2.791328, 12.19051, 0.0], [0.0, 0.0, 3.15592]], "positions": [[0.164273, 1.886079, 0.0], [2.761376, 1.955202, 0.0], [0.136156, 5.917205, 0.0], [2.939516, 6.273305, 0.0], [0.314296, 10.235308, 0.0], [2.911399, 10.304431, 0.0], [4.371697, 0.079025, 1.57796], [1.541087, 3.849277, 1.57796], [4.374143, 4.019665, 1.57796], [-1.29847, 8.170845, 1.57796], [1.534585, 8.341233, 1.57796], [-1.296025, 12.111484, 1.57796], [3.019002, 4.120125, 0.0], [0.05667, 8.070384, -0.0], [1.334242, 1.828968, 1.57796], [1.74143, 10.361542, 1.57796], [4.389451, 1.041973, 0.0], [-1.313778, 11.148536, 0.0], [0.052091, 4.94383, 1.57796], [3.023581, 7.24668, 1.57796]]}}, {"material": "β-Al₀.₅In₀.₅GaO₃", "is_an_ordered_model_of_an_alloy": true, "strains_along_the_cell_vectors_in_the_plane_percent": [0.0, 0.0], "principal_strains_in_the_plane_percent": [0.0, 0.0], "strain_along_the_growth_percent": -0.03, "mean_bonds_A": {"In–O": 2.142, "Al–O": 1.973, "Ga–O in tetrahedra": 1.849}, "electronic_permittivity_r2scan": 3.63, "share_of_exact_exchange": 0.276, "orbitals_of_the_edges_r2scan": {"valence": {"O 2p": 0.985, "Ga 3d": 0.009}, "conduction": {"O 2s": 0.279, "O 2p": 0.085, "In 5s": 0.23, "In 5p": 0.011, "Al 3s": 0.075, "Ga 4s": 0.31, "Ga 4p": 0.006}}, "gap_eV": {"r²SCAN": 2.635, "HSE06": 3.708, "dielectric-dependent hybrid": 4.683, "that hybrid with spin–orbit coupling": 4.685}, "structure_before_relaxing_A": {"symbols": ["O", "O", "O", "O", "O", "O", "O", "O", "O", "O", "O", "O", "In", "In", "Al", "Al", "Ga", "Ga", "Ga", "Ga"], "cell": [[5.867, 0.0, 0.0], [-2.791328, 12.19051, 0.0], [0.0, 0.0, 3.1]], "positions": [[0.184801, 2.011434, 0.0], [2.820221, 2.108958, 0.0], [0.12332, 6.046493, 0.0], [2.952352, 6.144017, 0.0], [0.255451, 10.081551, 0.0], [2.890871, 10.179076, 0.0], [4.348016, 0.048762, 1.55], [1.651115, 3.986297, 1.55], [4.286535, 4.083821, 1.55], [-1.210863, 8.106689, 1.55], [1.424557, 8.204213, 1.55], [-1.272343, 12.141748, 1.55], [3.075711, 4.144773, 0.0], [-3.8e-05, 8.045736, 0.0], [1.395626, 1.950482, 1.55], [1.680047, 10.240028, 1.55], [4.413046, 1.097146, 0.0], [-1.337373, 11.093364, 0.0], [0.058291, 4.998109, 1.55], [3.017382, 7.192401, 1.55]]}, "structure_after_relaxing_A": {"symbols": ["O", "O", "O", "O", "O", "O", "O", "O", "O", "O", "O", "O", "In", "In", "Al", "Al", "Ga", "Ga", "Ga", "Ga"], "cell": [[5.867, 0.0, 0.0], [-2.791328, 12.19051, 0.0], [0.0, 0.0, 3.098988]], "positions": [[0.205094, 1.839308, 0.0], [2.73664, 1.928002, 0.0], [0.150124, 5.924859, 0.0], [2.925549, 6.265651, 0.0], [0.339033, 10.262508, 0.0], [2.870579, 10.351202, 0.0], [4.369577, 0.032636, 1.549494], [1.502623, 3.76859, 1.549494], [4.369345, 3.998064, 1.549494], [-1.293673, 8.192446, 1.549494], [1.573049, 8.42192, 1.549494], [-1.293904, 12.157874, 1.549494], [2.991902, 4.097412, 0.0], [0.08377, 8.093098, 0.0], [1.339059, 1.801364, 1.549494], [1.736614, 10.389145, 1.549494], [4.398621, 1.035253, 0.0], [-1.322949, 11.155257, 0.0], [0.049212, 4.916949, 1.549494], [3.02646, 7.27356, 1.549494]]}}], "superlattice": {"thicknesses_A": {"β-Al₀.₅In₀.₅GaO₃": 10.8, "β-In₀.₅Ga₁.₅O₃": 11.0}, "atoms_held": [2, 5, 9, 12, 16, 19, 22, 25, 29, 32, 36, 39, 44, 47, 50, 53, 58, 61, 64, 67, 71, 74, 78, 81, 85, 88, 93, 96, 100, 103, 107, 110, 113, 116, 121, 124, 127, 130, 135, 138], "structure_before_relaxing_A": {"symbols": ["O", "O", "O", "O", "O", "O", "O", "O", "O", "O", "O", "O", "O", "O", "O", "O", "O", "O", "O", "O", "O", "O", "O", "O", "O", "O", "O", "O", "O", "O", "O", "O", "O", "O", "O", "O", "O", "O", "O", "O", "O", "O", "In", "In", "In", "In", "In", "In", "In", "Al", "Al", "Al", "Al", "Al", "Al", "Al", "Ga", "Ga", "Ga", "Ga", "Ga", "Ga", "Ga", "Ga", "Ga", "Ga", "Ga", "Ga", "Ga", "Ga", "O", "O", "O", "O", "O", "O", "O", "O", "O", "O", "O", "O", "O", "O", "O", "O", "O", "O", "O", "O", "O", "O", "O", "O", "O", "O", "O", "O", "O", "O", "O", "O", "O", "O", "O", "O", "O", "O", "O", "O", "O", "O", "In", "In", "In", "In", "In", "In", "In", "Ga", "Ga", "Ga", "Ga", "Ga", "Ga", "Ga", "Ga", "Ga", "Ga", "Ga", "Ga", "Ga", "Ga", "Ga", "Ga", "Ga", "Ga", "Ga", "Ga", "Ga"], "cell": [[5.867, 0.0, 0.0], [-2.791328, 12.19051, 0.0], [0.0, 0.0, 21.892178]], "positions": [[0.205094, 1.839308, 0.0], [0.205094, 1.839308, 3.098988], [0.205094, 1.839308, 6.197976], [0.205094, 1.839308, 9.296964], [2.73664, 1.928002, 3.098988], [2.73664, 1.928002, 6.197976], [2.73664, 1.928002, 9.296964], [0.150124, 5.924859, 0.0], [0.150124, 5.924859, 3.098988], [0.150124, 5.924859, 6.197976], [0.150124, 5.924859, 9.296964], [2.925549, 6.265651, 3.098988], [2.925549, 6.265651, 6.197976], [2.925549, 6.265651, 9.296964], [0.339033, 10.262508, 0.0], [0.339033, 10.262508, 3.098988], [0.339033, 10.262508, 6.197976], [0.339033, 10.262508, 9.296964], [2.870579, 10.351202, 3.098988], [2.870579, 10.351202, 6.197976], [2.870579, 10.351202, 9.296964], [4.369577, 0.032636, 1.549494], [4.369577, 0.032636, 4.648482], [4.369577, 0.032636, 7.74747], [1.502623, 3.76859, 1.549494], [1.502623, 3.76859, 4.648482], [1.502623, 3.76859, 7.74747], [1.502623, 3.76859, 10.846458], [4.369345, 3.998064, 1.549494], [4.369345, 3.998064, 4.648482], [4.369345, 3.998064, 7.74747], [-1.293673, 8.192446, 1.549494], [-1.293673, 8.192446, 4.648482], [-1.293673, 8.192446, 7.74747], [-1.293673, 8.192446, 10.846458], [1.573049, 8.42192, 1.549494], [1.573049, 8.42192, 4.648482], [1.573049, 8.42192, 7.74747], [-1.293904, 12.157874, 1.549494], [-1.293904, 12.157874, 4.648482], [-1.293904, 12.157874, 7.74747], [-1.293904, 12.157874, 10.846458], [2.991902, 4.097412, 0.0], [2.991902, 4.097412, 3.098988], [2.991902, 4.097412, 6.197976], [2.991902, 4.097412, 9.296964], [0.08377, 8.093098, 3.098988], [0.08377, 8.093098, 6.197976], [0.08377, 8.093098, 9.296964], [1.339059, 1.801364, 1.549494], [1.339059, 1.801364, 4.648482], [1.339059, 1.801364, 7.74747], [1.736614, 10.389145, 1.549494], [1.736614, 10.389145, 4.648482], [1.736614, 10.389145, 7.74747], [1.736614, 10.389145, 10.846458], [4.398621, 1.035253, 0.0], [4.398621, 1.035253, 3.098988], [4.398621, 1.035253, 6.197976], [4.398621, 1.035253, 9.296964], [-1.322949, 11.155257, 3.098988], [-1.322949, 11.155257, 6.197976], [-1.322949, 11.155257, 9.296964], [0.049212, 4.916949, 1.549494], [0.049212, 4.916949, 4.648482], [0.049212, 4.916949, 7.74747], [3.02646, 7.27356, 1.549494], [3.02646, 7.27356, 4.648482], [3.02646, 7.27356, 7.74747], [3.02646, 7.27356, 10.846458], [0.164273, 1.886079, 12.424418], [0.164273, 1.886079, 15.580338], [0.164273, 1.886079, 18.736258], [2.761376, 1.955202, 12.424418], [2.761376, 1.955202, 15.580338], [2.761376, 1.955202, 18.736258], [2.761376, 1.955202, 0.0], [0.136156, 5.917205, 12.424418], [0.136156, 5.917205, 15.580338], [0.136156, 5.917205, 18.736258], [2.939516, 6.273305, 12.424418], [2.939516, 6.273305, 15.580338], [2.939516, 6.273305, 18.736258], [2.939516, 6.273305, 0.0], [0.314296, 10.235308, 12.424418], [0.314296, 10.235308, 15.580338], [0.314296, 10.235308, 18.736258], [2.911399, 10.304431, 12.424418], [2.911399, 10.304431, 15.580338], [2.911399, 10.304431, 18.736258], [2.911399, 10.304431, 0.0], [4.371697, 0.079025, 10.846458], [4.371697, 0.079025, 14.002378], [4.371697, 0.079025, 17.158298], [4.371697, 0.079025, 20.314218], [1.541087, 3.849277, 14.002378], [1.541087, 3.849277, 17.158298], [1.541087, 3.849277, 20.314218], [4.374143, 4.019665, 10.846458], [4.374143, 4.019665, 14.002378], [4.374143, 4.019665, 17.158298], [4.374143, 4.019665, 20.314218], [-1.29847, 8.170845, 14.002378], [-1.29847, 8.170845, 17.158298], [-1.29847, 8.170845, 20.314218], [1.534585, 8.341233, 10.846458], [1.534585, 8.341233, 14.002378], [1.534585, 8.341233, 17.158298], [1.534585, 8.341233, 20.314218], [-1.296025, 12.111484, 14.002378], [-1.296025, 12.111484, 17.158298], [-1.296025, 12.111484, 20.314218], [3.019002, 4.120125, 12.424418], [3.019002, 4.120125, 15.580338], [3.019002, 4.120125, 18.736258], [0.05667, 8.070384, 12.424418], [0.05667, 8.070384, 15.580338], [0.05667, 8.070384, 18.736258], [0.05667, 8.070384, 0.0], [1.334242, 1.828968, 10.846458], [1.334242, 1.828968, 14.002378], [1.334242, 1.828968, 17.158298], [1.334242, 1.828968, 20.314218], [1.74143, 10.361542, 14.002378], [1.74143, 10.361542, 17.158298], [1.74143, 10.361542, 20.314218], [4.389451, 1.041973, 12.424418], [4.389451, 1.041973, 15.580338], [4.389451, 1.041973, 18.736258], [-1.313778, 11.148536, 12.424418], [-1.313778, 11.148536, 15.580338], [-1.313778, 11.148536, 18.736258], [-1.313778, 11.148536, 0.0], [0.052091, 4.94383, 10.846458], [0.052091, 4.94383, 14.002378], [0.052091, 4.94383, 17.158298], [0.052091, 4.94383, 20.314218], [3.023581, 7.24668, 14.002378], [3.023581, 7.24668, 17.158298], [3.023581, 7.24668, 20.314218]]}, "structure_after_relaxing_A": {"symbols": ["O", "O", "O", "O", "O", "O", "O", "O", "O", "O", "O", "O", "O", "O", "O", "O", "O", "O", "O", "O", "O", "O", "O", "O", "O", "O", "O", "O", "O", "O", "O", "O", "O", "O", "O", "O", "O", "O", "O", "O", "O", "O", "In", "In", "In", "In", "In", "In", "In", "Al", "Al", "Al", "Al", "Al", "Al", "Al", "Ga", "Ga", "Ga", "Ga", "Ga", "Ga", "Ga", "Ga", "Ga", "Ga", "Ga", "Ga", "Ga", "Ga", "O", "O", "O", "O", "O", "O", "O", "O", "O", "O", "O", "O", "O", "O", "O", "O", "O", "O", "O", "O", "O", "O", "O", "O", "O", "O", "O", "O", "O", "O", "O", "O", "O", "O", "O", "O", "O", "O", "O", "O", "O", "O", "In", "In", "In", "In", "In", "In", "In", "Ga", "Ga", "Ga", "Ga", "Ga", "Ga", "Ga", "Ga", "Ga", "Ga", "Ga", "Ga", "Ga", "Ga", "Ga", "Ga", "Ga", "Ga", "Ga", "Ga", "Ga"], "cell": [[5.867, 0.0, 0.0], [-2.791328, 12.19051, 0.0], [0.0, 0.0, 21.892178]], "positions": [[0.18455, 1.859034, 0.05488], [0.205797, 1.844178, 3.106916], [0.205094, 1.839308, 6.197976], [0.17099, 1.858763, 9.238259], [2.73771, 1.932767, 3.102133], [2.73664, 1.928002, 6.197976], [2.74625, 1.942027, 9.243475], [0.143597, 5.922377, -0.022503], [0.150179, 5.919088, 3.09405], [0.150124, 5.924859, 6.197976], [0.14265, 5.928779, 9.307948], [2.925499, 6.27151, 3.094022], [2.925549, 6.265651, 6.197976], [2.924158, 6.277796, 9.312898], [0.327374, 10.249877, 0.049237], [0.338507, 10.257561, 3.102283], [0.339033, 10.262508, 6.197976], [0.334937, 10.257426, 9.301157], [2.870465, 10.346081, 3.107037], [2.870579, 10.351202, 6.197976], [2.858442, 10.34482, 9.293373], [4.367769, 0.024932, 1.557585], [4.369577, 0.032636, 4.648482], [4.361661, 0.020233, 7.7401], [1.511627, 3.781462, 1.545232], [1.502623, 3.76859, 4.648482], [1.508122, 3.779797, 7.748885], [1.526315, 3.840649, 10.867778], [4.367679, 4.012433, 1.541932], [4.369345, 3.998064, 4.648482], [4.366809, 4.018038, 7.748987], [-1.291961, 8.178695, 1.541991], [-1.293673, 8.192446, 4.648482], [-1.293776, 8.193835, 7.751983], [-1.293611, 8.180823, 10.868364], [1.564307, 8.408982, 1.545379], [1.573049, 8.42192, 4.648482], [1.568874, 8.418324, 7.75101], [-1.291306, 12.165079, 1.557664], [-1.293904, 12.157874, 4.648482], [-1.296888, 12.154233, 7.749998], [-1.294717, 12.117727, 10.854457], [3.004469, 4.107189, -0.020002], [2.994272, 4.10871, 3.09588], [2.991902, 4.097412, 6.197976], [3.002356, 4.112244, 9.307179], [0.081478, 8.081841, 3.095986], [0.08377, 8.093098, 6.197976], [0.077926, 8.087119, 9.309349], [1.355789, 1.81312, 1.573653], [1.339059, 1.801364, 4.648482], [1.350156, 1.805978, 7.729719], [1.721218, 10.377324, 1.573513], [1.736614, 10.389145, 4.648482], [1.733037, 10.379653, 7.739229], [1.716149, 10.379196, 10.835698], [4.392664, 1.038014, 0.017365], [4.400665, 1.038239, 3.101298], [4.398621, 1.035253, 6.197976], [4.383921, 1.022287, 9.285776], [-1.324339, 11.151687, 3.101409], [-1.322949, 11.155257, 6.197976], [-1.332571, 11.136983, 9.289913], [0.053122, 4.920078, 1.534765], [0.049212, 4.916949, 4.648482], [0.053669, 4.92224, 7.753893], [3.022674, 7.270522, 1.534945], [3.02646, 7.27356, 4.648482], [3.026372, 7.271787, 7.753066], [3.018656, 7.274885, 10.874398], [0.149881, 1.87745, 12.422417], [0.164273, 1.886079, 15.580338], [0.163937, 1.87994, 18.743386], [2.756333, 1.948428, 12.429486], [2.761376, 1.955202, 15.580338], [2.758576, 1.949433, 18.738549], [2.748588, 1.940665, 0.049156], [0.134926, 5.931719, 12.440587], [0.136156, 5.917205, 15.580338], [0.136199, 5.923843, 18.731468], [2.931757, 6.275845, 12.434937], [2.939516, 6.273305, 15.580338], [2.939613, 6.266834, 18.731528], [2.932635, 6.268711, -0.022571], [0.324206, 10.250267, 12.370212], [0.314296, 10.235308, 15.580338], [0.317637, 10.241035, 18.738669], [2.877474, 10.329618, 12.36599], [2.911399, 10.304431, 15.580338], [2.912365, 10.310173, 18.743107], [2.891571, 10.330449, 0.055044], [4.368773, 0.037038, 10.853467], [4.366184, 0.074157, 14.005662], [4.371697, 0.079025, 17.158298], [4.373283, 0.087385, 20.321358], [1.537141, 3.845101, 14.006511], [1.541087, 3.849277, 17.158298], [1.530505, 3.834754, 20.308694], [4.374625, 4.007614, 10.868042], [4.374912, 4.020977, 14.00698], [4.374143, 4.019665, 17.158298], [4.375523, 4.005912, 20.307243], [-1.300762, 8.190655, 14.00308], [-1.29847, 8.170845, 17.158298], [-1.299681, 8.185256, 20.307324], [1.559595, 8.413987, 10.864406], [1.54136, 8.352779, 14.004445], [1.534585, 8.341233, 17.158298], [1.545422, 8.355859, 20.308511], [-1.304889, 12.097299, 13.995066], [-1.296025, 12.111484, 17.158298], [-1.296942, 12.102567, 20.321414], [3.013639, 4.112378, 12.437236], [3.019002, 4.120125, 15.580338], [3.016064, 4.108392, 18.733347], [0.068705, 8.088313, 12.434138], [0.05667, 8.070384, 15.580338], [0.059692, 8.082193, 18.733238], [0.071198, 8.083844, -0.019862], [1.308691, 1.819458, 10.837599], [1.330638, 1.817856, 13.994632], [1.334242, 1.828968, 17.158298], [1.314304, 1.815196, 20.337384], [1.75595, 10.366275, 13.985797], [1.74143, 10.361542, 17.158298], [1.762477, 10.375243, 20.337239], [4.377734, 1.020788, 12.417236], [4.389451, 1.041973, 15.580338], [4.386456, 1.039335, 18.737549], [-1.325553, 11.134386, 12.41312], [-1.313778, 11.148536, 15.580338], [-1.310241, 11.150719, 18.737533], [-1.316396, 11.152244, 0.017457], [0.043739, 4.946449, 10.875104], [0.052827, 4.942408, 14.007467], [0.052091, 4.94383, 17.158298], [0.047629, 4.941766, 20.30011], [3.028875, 7.250982, 14.008125], [3.023581, 7.24668, 17.158298], [3.028197, 7.24904, 20.299896]]}}, "run_times": ["r²SCAN relaxation of a strained layer in the DFT code, 2 runs (20 atoms): 36 to 124 s each on 16 vCPUs (AMD EPYC, Intel Xeon).", "r²SCAN bands and permittivity of a strained layer in the DFT code, 2 runs (20 atoms): 102 to 110 s each on 16 vCPUs (AMD EPYC).", "r²SCAN, HSE06, dielectric-dependent hybrid and spin–orbit levels of a strained layer in the DFT code, 2 runs (20 atoms): 87 to 138 s each on 16 vCPUs (AMD EPYC).", "r²SCAN relaxation of the superlattice (140 atoms): 397 s on 16 vCPUs (Intel Xeon)."]}